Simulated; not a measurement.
{"formula": "Ag3Ni3TeO8", "space_group": "C2/m", "property": "relaxed structure and formation energy", "method": {"name": "r²SCAN+U (U = 2.4 eV on Ni)", "program": "dft", "known_error": "On oxides and halides with a U in our tests, it missed measured formation enthalpies by 0.03 eV per atom and volumes by 1% on average. Its competing phases and elements may have used any of our builds. Put on one zero, their energies agreed within 0.13 meV per atom in nine of ten, but about one magnetic run in fifty ended in another state."}, "notes": ["A learned potential took the relaxation's first steps, and DFT finished it. No distortion of lower symmetry was looked for, except any that an order of spins or orbitals brings, so the crystal may be unstable against one.", "The values with spin–orbit coupling rest on a further run, with no atom moved and the spins started along c. All the others leave it out.", "The hull is built from a list of measured and predicted phases of these elements, in the same method. Most of those were relaxed by a learned potential and then loosely by DFT, which in a few left the potential's cell as it was.", "The energies of the metals with a U, and of O₂, F₂ and Cl₂, each have a shift that is fitted to measured formation enthalpies.", "The states at the Fermi level are averaged over about 0.1 eV.", "A label such as Ag1 counts that element's sites, in the structure's order.", "The formation energy is relative to fcc Ag, Ni's fitted energy, trigonal Te and O₂'s fitted energy.", "Our list of phases has no other structure of this formula, so none was compared.", "r²SCAN+U can choose the wrong magnetic order, or give one to a crystal that really has none."], "caution": "Some of these results are doubtful; see the notes after them.", "values": {"formation_energy_eV_per_atom": -0.907, "energy_above_hull_meV_per_atom": 24, "band_gap_eV": 0.0, "states_at_fermi_level_per_eV_per_atom": 0.22, "unenhanced_sommerfeld_coefficient_mJ_per_K2_per_mol_of_atoms": 0.52, "density_g_per_cm3": 6.43, "volume_Å3_per_atom": 13.0, "magnetic_order": "ferrimagnetic", "kind_of_order_is_decided_in_this_method": false, "net_moment_μB_per_formula_unit": 1.32, "formation_energy_with_spin_orbit_eV_per_atom": -0.902, "band_gap_with_spin_orbit_eV": 0.0, "states_at_fermi_level_with_spin_orbit_per_eV_per_atom": 0.22, "dimensions_of_bonding": 3, "is_polar": false, "nearest_neighbours_Å": {"Te–O": 1.91, "Ni–O": 2.0, "Ag–O": 2.07}, "neighbours": {"Ag1 and Ag2": "2 O at 2.07 to 2.10 Å (180° apart) and 4 Ag at 3.01 to 3.03 Å", "Ni1 and Ni2": "6 O at 2.00 to 2.08 Å [NiO₆ octahedron, angles 79 to 101°]", "Te": "6 O (2 at 1.91 and 4 at 1.96 Å) [TeO₆ octahedron, angles 85 to 95°]", "O1": "3 Ni (2 at 2.00 and 1 at 2.03 Å) and 1 Ag at 2.10 Å", "O2": "1 Te at 1.91 Å and 2 Ni at 2.08 Å", "O3": "1 Te at 1.96 Å, 2 Ni at 2.06 Å and 1 Ag at 2.07 Å"}, "shortest_distances_of_other_pairs_Å": {"Ni–Ni": 3.01, "Ag–Ni": 3.52}, "lowest_mixture_of_other_formulas": [{"formula": "Ag4NiTeO6", "space_group": "P-1", "share_of_atoms": 0.4, "formation_energy_eV_per_atom": -0.768, "structure_is_by_analogy": true}, {"formula": "Ni3TeO6", "space_group": "R3", "share_of_atoms": 0.333, "formation_energy_eV_per_atom": -1.263, "structure_is_from": "the Materials Project"}, {"formula": "AgNiO2", "space_group": "P6_3/mmc", "share_of_atoms": 0.267, "formation_energy_eV_per_atom": -0.76, "structure_is_from": "the Materials Project"}], "energy_above_that_mixture_meV_per_atom": 24}, "structure": {"cell": {"a": 10.393, "b": 6.054, "c": 7.296, "beta": 121.8}, "sites": [["Ag", "2a", 0, 0, 0], ["Ag", "4e", 0.25, 0.25, 0], ["Ni", "2c", 0, 0, 0.5], ["Ni", "4f", 0.25, 0.25, 0.5], ["Te", "2d", 0, 0.5, 0.5], ["O", "4i", 0.1098, 0, 0.3374], ["O", "4i", 0.406, 0, 0.6648], ["O", "8j", 0.1409, 0.2612, 0.6672]], "relaxed_in": "r²SCAN+U (U = 2.4 eV on Ni)", "before_relaxation": {"source": "a calculated one from the Alexandria database", "space_group": "C2/m", "cell": {"a": 10.53, "b": 6.143, "c": 7.375, "beta": 121.87}, "sites": [["Ag", "2a", 0, 0, 0], ["Ag", "4e", 0.25, 0.25, 0], ["Ni", "2c", 0, 0, 0.5], ["Ni", "4f", 0.25, 0.25, 0.5], ["Te", "2d", 0, 0.5, 0.5], ["O", "4i", 0.1076, 0, 0.3354], ["O", "4i", 0.4064, 0, 0.6647], ["O", "8j", 0.1408, 0.2596, 0.6669]]}}, "notes_on_the_results": {"notes": ["Through its 6 O, each Ni shares edges with 4 Ni and 2 Te. Through its 6 O, Te shares edges with 6 Ni. That count leaves out Ag.", "The relaxed crystal is itself among the listed phases, one from Alexandria.", "The magnetic order is undecided, since the lowest states are too close to rank with confidence.", "Occupations of the d shells' natural orbitals, out of 1 for each spin, with U = 2.4 eV on Ni: Ni1, majority 1.00 × 2, 0.99 × 2, 0.98 and minority 0.99 × 3, 0.18, 0.14; Ni2, majority 1.00 × 2, 0.99 × 2, 0.91 and minority 1.00, 0.99 × 2, 0.20, 0.15.", "The electrons with a U may settle in several states, and this is the lowest that a search found in this cell.", "Its Fermi level lies about 0.4 eV below a gap of about 1.0 eV, with 1 hole between them for every 15 atoms.", "The crystal comes out as a metal with its U, which suits insulators: a U favours moments, and an order of charges or orbitals that would open a gap can be missed."]}, "run_times": {"relaxation_and_ground_state": ["The learned potential PET-OMat, first guess at the structure, which DFT may not use (15 atoms): 8 s on 4 vCPUs (AMD EPYC).", "r²SCAN+U single point, 5 runs (15 atoms): from 12 s (3×3×3 k-mesh, spin-polarised, light settings) to 23 s (48 k-points, spin-polarised) on 4 vCPUs (AMD EPYC), summing to 90 s.", "r²SCAN+U single point, 17 runs (spin-polarised): from 12 s (15 atoms, 144 k-points, light settings) to 70 s (30 atoms, 256 k-points) on 16 vCPUs (AMD EPYC), summing to 6.6 min.", "r²SCAN+U search for the lowest filling of the orbitals, 2 runs (15 atoms, 16 k-points, spin-polarised, light settings): 18 to 41 s each on 4 vCPUs (AMD EPYC).", "r²SCAN+U relaxation, 3 runs (spin-polarised): from 36 s (15 atoms, 192 k-points, 7 steps) to 3.5 min (30 atoms, 256 k-points, 6 steps) on 16 vCPUs (AMD EPYC), summing to 5.0 min.", "r²SCAN+U single point with band energies, 2 runs (15 atoms, 8×8×8 k-mesh, spin-polarised): 31 s (bands at 5 k-points) and 50 s (bands at 334 k-points) on 16 vCPUs (AMD EPYC).", "r²SCAN+U single point with density of states (15 atoms, 100 k-points, 800-point k-mesh for the density of states, spin-polarised): 25 s on 16 vCPUs (AMD EPYC).", "r²SCAN+U+SOC single point with density of states (15 atoms, 100 k-points, 800-point k-mesh for the density of states): 1.9 min on 16 vCPUs (AMD EPYC).", "Together these used 4.2 vCPU-hours."]}}